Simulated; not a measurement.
{"formula": "MgAl2SiN4", "space_group": "I-42m", "property": "Pockels effect", "method": {"name": "r²SCAN perturbation theory for χ⁽²⁾, the Raman tensors, the Born charges and the vibrations at Γ, in a clamped cell at 0 K and at low optical frequency", "program": "The DFT code for χ⁽²⁾, the Raman tensors and the refractive indices for the vibrations, the Born charges and the clamped permittivity for the crystal's structure, with our own scripts for combining those by Veithen, Gonze and Ghosez's formula", "known_error": "In our tests on ten bulk crystals with gaps over 1.5 eV in r²SCAN, a main entry was typically 16% from the measured one and 0.6 to 1.3 times it, but three or four times off against films of AlN and GaN, and other entries were rougher."}, "notes": ["r is in Voigt's notation, with x, y and z along a, b and c. Symmetry gives the entries that aren't listed, and all change sign in the inverted crystal.", "Each largest value is over all polarisations of the light and directions of the field. The field's sense, which isn't given, is the one that makes r positive, and its parts' signs follow that.", "A field E changes the refractive index n by −n³rE/2.", "A direction in square brackets is a lattice vector's.", "The remaining notes are on the crystal's structure and ground state.", "The gap in r²SCAN is typically 20 to 30% too narrow, by our tests."], "structure": {"cell": {"a": 4.466, "c": 8.417}, "sites": [["Mg", "2a", 0, 0, 0], ["Al", "4d", 0, 0.5, 0.25], ["Si", "2b", 0, 0, 0.5], ["N", "8i", 0.2211, 0.2211, 0.3737]], "relaxed_in": "r²SCAN", "starting_structure": "a calculated one from the Alexandria database"}, "values": {"largest_r_pm_per_V": 0.8, "largest_n3r_pm_per_V": 6.88, "largest_n3r_over_the_permittivity_along_the_field_pm_per_V": 0.82, "of_the_largest_r": {"light_polarised": "along [110]", "field": "along c", "electrons_part_pm_per_V": -0.07, "ions_part_pm_per_V": 0.87, "clamped_permittivity_along_the_field": 8.63, "vibrations_that_give_most": [{"frequency_cm-1": 615, "part_pm_per_V": 0.36, "kinetic_energy": "65% on N and 28% on Si"}, {"frequency_cm-1": 585, "part_pm_per_V": 0.23, "kinetic_energy": "64% on Al, 18% on Si and 15% on N"}, {"frequency_cm-1": 812, "part_pm_per_V": 0.15, "kinetic_energy": "78% on N and 22% on Si"}]}, "of_the_largest_n3r": {"light_polarised": "at θ = 72° from z and φ = 45° from x", "field": "at θ = 25° from z and φ = 45° from x", "refractive_index": 2.052, "r_pm_per_V": 0.8, "electrons_part_pm_per_V": -0.08, "ions_part_pm_per_V": 0.87, "vibrations_that_give_most": [{"frequency_cm-1": 615, "part_pm_per_V": 0.29, "kinetic_energy": "65% on N and 28% on Si"}, {"frequency_cm-1": 585, "part_pm_per_V": 0.18, "kinetic_energy": "64% on Al, 18% on Si and 15% on N"}]}, "of_the_largest_n3r_over_the_permittivity": {"light_polarised": "at θ = 63° from z and φ = 45° from x", "field": "at θ = 42° from z and φ = 45° from x", "refractive_index": 2.056, "r_pm_per_V": 0.78, "electrons_part_pm_per_V": -0.08, "ions_part_pm_per_V": 0.86, "clamped_permittivity_along_the_field": 8.25, "vibrations_that_give_most": [{"frequency_cm-1": 615, "part_pm_per_V": 0.21, "kinetic_energy": "65% on N and 28% on Si"}, {"frequency_cm-1": 679, "part_pm_per_V": 0.18, "kinetic_energy": "71% on N and 20% on Al"}]}, "r_pm_per_V": {"r63": -0.8, "r41": -0.58}, "electrons_parts_pm_per_V": {"r63": 0.07, "r41": 0.07}, "ions_parts_pm_per_V": {"r63": -0.87, "r41": -0.65}, "refractive_indices_for_light_polarised": {"across c": 2.049, "along c": 2.084}}, "ground_state": {"method": "r²SCAN", "program": "dft", "energy_above_hull_meV_per_atom": 43, "magnetic_order": "none"}, "notes_on_the_results": {"notes": ["The electrons' response keeps r²SCAN's own gap, which is about 3.8 eV on its k-mesh, though a mesh can miss the band edges. The cell is clamped, as above its acoustic resonances, so the part that a piezoelectric strain adds is left out.", "The structure was relaxed with older ones. The vibrations and the Born charges have the older ones too."]}, "run_times": {"this_property": ["r²SCAN DFPT Γ-point phonons, permittivity and Born charges with their ground state (8 atoms, 5×5×5 k-mesh, further k-points of its own for the field's response): 16 s on 4 vCPUs (Intel Xeon 6975P-C).", "r²SCAN DFPT Raman tensors and χ⁽²⁾ with their ground state (8 atoms, 4×4×4 k-mesh, further k-points of its own for the field's response): 61 s on 16 vCPUs (Intel Xeon).", "Together these used 17 vCPU-minutes."]}}